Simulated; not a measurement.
{"formula": "HfRhIrCu", "space_group": "Pmmm", "property": "electric field gradients and quadrupole couplings", "method": {"name": "r²SCAN", "program": "dft", "known_error": "These runs use's own PAW data, which differ from the ground state's."}, "notes": ["The gradients are for atoms at rest. Vzz is the tensor's principal value of largest size. A coupling is the size of eQVzz/h, for the isotope's tabulated quadrupole moment Q (Stone, IAEA, INDC(NDS)-0833, 2021).", "Spin–orbit coupling is left out, which can move the gradients at and beside Hf and Ir. In our tests it moved some heavy elements' by next to nothing, and Bi's in Bi₂Se₃ by over half."], "caution": "Some of these results are doubtful; see the notes after them.", "structure": {"cell": {"a": 3.684, "b": 3.98, "c": 4.014}, "sites": [["Hf", "1a", 0, 0, 0], ["Rh", "1f", 0.5, 0.5, 0], ["Ir", "1d", 0.5, 0, 0.5], ["Cu", "1g", 0, 0.5, 0.5]], "relaxed_in": "r²SCAN", "starting_structure": "a calculated one from the Alexandria database"}, "values": {"sites": {"Hf": {"Vzz_1e21_V_per_m2": 6.92, "asymmetry": 0.68, "isotope": "177Hf", "quadrupole_coupling_size_MHz": 564, "highest_NQR_line_MHz": 115}, "Rh": {"Vzz_1e21_V_per_m2": -6.77, "asymmetry": 0.33}, "Ir": {"Vzz_1e21_V_per_m2": -12.8, "asymmetry": 0.73, "Vzz_axis": "along b", "isotope": "191Ir", "quadrupole_coupling_size_MHz": 253, "highest_NQR_line_MHz": 137}, "Cu": {"Vzz_1e21_V_per_m2": -2.26, "asymmetry": 0.08, "isotope": "63Cu", "quadrupole_coupling_size_MHz": 12.0, "highest_NQR_line_MHz": 6.02}}}, "ground_state": {"method": "r²SCAN", "program": "dft", "energy_above_hull_meV_per_atom": 25, "magnetic_order": "none"}, "notes_on_the_results": {"notes": ["By Löwdin's projections in the DFT code, Ir's d orbitals hold 8.12 electrons, and dxy + dx²−y² − (dxz + dyz)/2 − dz² is +0.01, with z along the axis of Vzz. These counts move charge from anions to cations, so they compare only between sites with like neighbours, and to about 0.03 electron. A positive imbalance makes Vzz more positive, but uneven p orbitals, which aren't counted, often outweigh it.", "The gradient at Ir is less sure than the known error says.", "At Hf, Rh and Cu, a coarser mesh of k-points may change the gradient by up to a quarter, or by 0.04 × 10²¹ V/m² where it is small."]}, "run_times": {"this_property": ["r²SCAN single point with electric field gradients (4 atoms, 16,720 k-points): 62 s on 16 vCPUs (Intel Xeon).", "r²SCAN single point with electric field gradients on a coarser k-mesh as a check (4 atoms, 6,720 k-points): 2.5 min on 4 vCPUs (Intel Xeon).", "r²SCAN single point (4 atoms, 3,432 k-points): 46 s on 4 vCPUs (AMD EPYC).", "Together these used 29 vCPU-minutes."]}}